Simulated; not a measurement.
{"formula": "HfZr3O8", "space_group": "P1", "property": "Bader charges", "method": {"name": "r²SCAN, with Bader's analysis of the density", "program": "our DFT code", "known_error": "In our tests on over 100 crystals, our DFT code's and VASP's mean charges of an element differed by 0.01 e in the median, and by about 0.3 e at most, in perchlorates, where our DFT code's match a calculation with all the electrons."}, "notes": ["A Bader charge is not an oxidation state: in a salt it's usually smaller, and in an alloy it also counts how the atoms share the space.", "Our own script averages the atoms' charges, and gives any maximum of the density on a bond between two like atoms of a non-metal or metalloid to those atoms.", "The values leave out spin–orbit coupling.", "The remaining notes are on the crystal's structure and ground state.", "The gap in r²SCAN is typically 20 to 30% too narrow, by our tests."], "structure": {"cell": {"a": 5.062, "b": 5.088, "c": 5.276, "alpha": 89.92, "beta": 89.98, "gamma": 89.85}, "sites": [["Hf", "1a", 0, 0, 0], ["Zr", "1a", 0.0015, 0.4996, 0.5627], ["Zr", "1a", 0.534, 0.9992, 0.501], ["Zr", "1a", 0.5339, 0.4999, 0.0624], ["O", "1a", 0.1996, 0.8585, 0.6688], ["O", "1a", 0.2, 0.3551, 0.8999], ["O", "1a", 0.3337, 0.8597, 0.1672], ["O", "1a", 0.3392, 0.361, 0.4006], ["O", "1a", 0.732, 0.7508, 0.8025], ["O", "1a", 0.7329, 0.2495, 0.7626], ["O", "1a", 0.8059, 0.7519, 0.3005], ["O", "1a", 0.807, 0.2502, 0.261]], "relaxed_in": "r²SCAN", "starting_structure": "an ordered model of a disordered alloy, made by putting other elements into a structure from the Materials Project or the Crystallography Open Database and relaxing it with the learned potential PET-OMat"}, "values": {"mean_charges_e": {"Hf": 2.74, "Zr": 2.69, "O": -1.35}, "mean_basin_volumes_Å3": {"Hf": 9.8, "Zr": 9.9, "O": 12.0}}, "ground_state": {"method": "r²SCAN", "program": "our DFT code", "energy_above_hull_meV_per_atom": 18, "magnetic_order": "none"}, "run_times": {"this_property": ["Our DFT code, r²SCAN single point with Bader charges (12 atoms, 288 k-points): 18 s on 16 vCPUs (AMD EPYC)."]}}